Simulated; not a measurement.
{"formula": "Sr2TeI2", "space_group": "P-3m1", "property": "band gap", "method": {"name": "HSE06, without phonons or spin–orbit coupling, but for the values that name the coupling", "program": "dft", "known_error": "In our tests on 150 semiconductors to which it gave 1 to 4 eV, HSE06 missed the measured gap by 0.3 eV on average, and was up to about 1 eV too narrow in ionic ones."}, "notes": ["The change that spin–orbit coupling makes to the gap is from HSE06 made self-consistent with it.", "In our tests on 16 gaps under 4 eV, HSE06 with the coupling was 0.2 eV narrower than measured on average, and it can be 1 eV narrower in an ionic crystal."], "structure": {"cell": {"a": 4.734, "c": 10.806}, "sites": [["Sr", "2d", "1/3", "2/3", 0.1782], ["Te", "1a", 0, 0, 0], ["I", "2d", "1/3", "2/3", 0.655]], "relaxed_in": "r²SCAN+rVV10", "starting_structure": "a calculated one from the Alexandria database"}, "values": {"band_gap_eV": 3.51, "gap_type": "indirect", "valence_top_at": "Γ", "conduction_bottom_at": "M", "least_direct_gap_eV": 4.06, "least_direct_gap_at": "M", "band_gap_with_spin_orbit_eV": 3.22, "least_direct_gap_with_spin_orbit_eV": 3.88}, "ground_state": {"method": "r²SCAN+rVV10", "program": "dft", "energy_above_hull_meV_per_atom": 9, "band_gap_eV": 3.08, "band_gap_with_spin_orbit_eV": 2.81, "magnetic_order": "none"}, "notes_on_the_results": {"notes": ["The remaining notes are on the crystal's structure and ground state.", "The crystal's relaxation began in space group C2/m with 5 atoms in the primitive cell, and ended within 0.03 Å of the higher symmetry of space group P-3m1."]}, "run_times": {"this_property": ["HSE06 single point with band energies (5 atoms, 30 k-points, bands at 6 k-points): 13 s on 16 vCPUs (AMD EPYC).", "HSE06 single point (5 atoms, 24 k-points): 6 s on 16 vCPUs (AMD EPYC).", "HSE06+SOC single point (5 atoms, 24 k-points): 42 s on 16 vCPUs (Intel Xeon).", "Together these used 16 vCPU-minutes."]}}